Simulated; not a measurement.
{"formula": "Tl2MnCr2Te6", "space_group": "C2/m", "property": "Bader charges", "method": {"name": "r²SCAN+rVV10, with Bader's analysis of the density", "program": "our DFT code", "known_error": "In our tests on over 100 crystals, our DFT code's and VASP's mean charges of an element differed by 0.01 e in the median, and by about 0.3 e at most, in perchlorates, where our DFT code's match a calculation with all the electrons."}, "notes": ["A Bader charge is not an oxidation state: in a salt it's usually smaller, and in an alloy it also counts how the atoms share the space.", "Our own script averages the atoms' charges, and gives any maximum of the density on a bond between two like atoms of a non-metal or metalloid to those atoms.", "Electrons between the atoms, as in an electride, count as an atom's unless the density has a maximum there.", "The values leave out spin–orbit coupling.", "The remaining notes are on the crystal's structure and ground state.", "r²SCAN+rVV10 can give a metal moments that are too large, or that the real one lacks, and can choose the wrong order."], "structure": {"cell": {"a": 6.955, "b": 12.098, "c": 8.058, "beta": 107.11}, "sites": [["Tl", "4g", 0, 0.1676, 0], ["Mn", "2c", 0, 0, 0.5], ["Cr", "4h", 0, 0.3293, 0.5], ["Te", "4i", 0.2709, 0, 0.3113], ["Te", "8j", 0.2352, 0.1667, 0.694]], "relaxed_in": "r²SCAN+rVV10", "starting_structure": "a calculated one from the Alexandria database"}, "values": {"mean_charges_e": {"Tl": 0.47, "Mn": 0.92, "Cr": 1.01, "Te": -0.65}, "mean_basin_volumes_Å3": {"Tl": 30.6, "Mn": 12.8, "Cr": 12.4, "Te": 37.0}}, "ground_state": {"method": "r²SCAN+rVV10", "program": "our DFT code", "energy_above_hull_meV_per_atom": 22, "magnetic_order": "ferromagnetic"}, "run_times": {"this_property": ["Our DFT code, r²SCAN+rVV10 single point with Bader charges (11 atoms, 320 k-points, spin-polarised): 2.1 min on 16 vCPUs (Intel Xeon)."]}}